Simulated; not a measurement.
{"formula": "Y6WO12", "space_group": "R-3", "property": "point defect", "of": {"defect": "interstitial W"}, "method": {"name": "r²SCAN supercell at one k-point, searched from several starting structures in PBEsol, relaxed in VASP, given its energies by single points in our DFT code, corrected for its size, and set against HSE06's band edges", "program": "VASP 6.6.1 for the supercells' structures, with our DFT code for their energies, our DFT code for the band edges and the permittivity, and pydefect 0.10.1 for the correction", "known_error": "This sort of defect wasn't checked systematically, but donors' levels deeper than 0.1 eV were 0.4 eV from measured ones on average, and anion vacancies' 0.6 eV; formation energies were 0.5 eV off for Schottky and Frenkel pairs, nearly all in halides, and a like calculation of neutral oxygen vacancies was 0.8 eV off. All those tests but the oxygen vacancies' had VASP's energies for the supercells, and not our DFT code's. The cells weren't relaxed again in our DFT code, which would usually change the energies only slightly. A capture's relaxation and emission peak are more sensitive to that."}, "notes": ["Charges from +6 to +2 were calculated, in a supercell of 76 atoms whose images lie 9.8 Å apart. There, at one mean-value k-point, away from Γ, VASP relaxed 15 defect structures with PBEsol, and then, with r²SCAN, the best at each charge that the defect held. A relaxation stops, often at its first step in the second functional, once it is predicted to gain under 4 meV more in the first or 8 meV in the second, and that gain is counted. One that runs out of steps may have up to 50 meV left. The size correction (after Kumagai and Oba) uses a static permittivity of 17 to 25 by axis.", "The remaining notes are on the crystal's structure and ground state.", "In a wide-gap oxide of Ti, V, Nb, Ta, Mo or W, the gap in r²SCAN is typically 0 to 15% below the measured edge of absorption, by our tests."], "caution": "Some of these results are doubtful; see the notes after them.", "values": {"host_band_gap_eV": 4.53, "stable_charges": [6, 4, 3, 2, 1], "further_charges_may_be_stable": true, "transition_levels": [{"charges": "+6/+4", "above_valence_band_eV": 1.97, "below_conduction_band_eV": 2.56}, {"charges": "+4/+3", "above_valence_band_eV": 2.97, "below_conduction_band_eV": 1.57}, {"charges": "+3/+2", "above_valence_band_eV": 3.2, "below_conduction_band_eV": 1.33}, {"charges": "+2/+1", "above_valence_band_eV": null, "below_conduction_band_eV": null}], "formation_energy_with_fermi_level_at_valence_band_top_eV": {"+6": -12.76, "+5": -10.76, "+4": -8.83, "+3": -5.86, "+2": -2.65, "+1": null}, "formation_energy_with_fermi_level_in_mid_gap_eV": 0.24, "growth_for_these_energies": {"favours_the_defect": "most", "chemical_potentials_from_elements_at_0_K_eV": {"W": 0.0}, "in_equilibrium_with": ["elemental W"]}, "opposite_growth": {"chemical_potentials_from_elements_at_0_K_eV": {"W": -7.54}, "in_equilibrium_with": ["O₂ gas at 1000 K and 1 bar", "solid Y₂O₃ from the Materials Project"], "adds_to_formation_energy_eV": 7.54}, "unpaired_electrons": {"+6": 0, "+4": 0, "+3": 1, "+2": 2}, "capture_of_a_carrier": {"charge_before": 6, "captures": "electron", "zero_phonon_line_eV": 2.53, "relaxation_energy_eV": 1.1, "mean_phonon_energy_meV": 64, "huang_rhys_factor": 17.3, "classical_barrier_to_nonradiative_capture_eV": 0.46, "emission_peak_if_radiative_eV": 1.42, "emission_width_at_300_K_eV": 0.68}}, "structure": {"cell": {"a": 9.762, "c": 9.324}, "sites": [["Y", "18f", 0.0419, 0.2545, 0.6439], ["W", "3a", 0, 0, 0], ["O", "18f", 0.0318, 0.2234, 0.4002], ["O", "18f", 0.0374, 0.1824, 0.8878]], "relaxed_in": "r²SCAN", "starting_structure": "a measured one from the Crystallography Open Database"}, "ground_state": {"method": "r²SCAN", "program": "our DFT code", "energy_above_hull_meV_per_atom": 0, "magnetic_order": "none"}, "notes_on_the_results": {"notes": ["Aligned by the mean electrostatic potential, HSE06's valence-band top lies 0.75 eV below r²SCAN's, and its conduction-band bottom 0.39 eV above r²SCAN's, whose gap is 3.39 eV with the supercell's settings. These values leave out spin–orbit coupling, which narrows the ground state's gap by 0.09 eV. Unless it is said below, a deep level stays put while those edges move, so its depth changes by that edge's shift.", "The formation energies and levels are from single points in our DFT code with r²SCAN, at the same k-point, on the structures that VASP relaxed: the perfect cell's and the defect's at charges of +6, +5, +4, +3 and +2. The elements' energies are our DFT code's too, as the chemical potentials are. The structures, the spins, the orbitals that decide which states count, the band masses and the relaxation that follows a capture are VASP's. So are r²SCAN's own gap and band edges above, and the energy by which the perfect crystal traps a carrier, which therefore compares only roughly with the energies here.", "The level (+6/+4) takes more than one electron at once, but there the charge +5 lies 0.04 eV higher, so near that a negative U isn't shown. The level (+2/+1) isn't given: a further electron may well be held like the one before it, but this method can't show how deeply. It isn't known whether the defect can turn negative.", "At a charge of +4, it has 6 O at 1.97 to 2.00 Å. At a charge of +3, with one unpaired electron and 75% of the atoms' spin on one W, it has 6 O at 1.99 to 2.08 Å and 1 W at 2.42 Å. At a charge of +2, with two unpaired electrons and 73% of the atoms' spin on one W, it has 6 O at 2.11 Å and 1 W at 2.40 Å. At a charge of +6, it has 6 O at 1.92 Å.", "At a charge of +6 the defect can capture an electron from the conduction-band bottom, which frees 2.53 eV. The atoms then move, by 2.6 amu^½ Å in mass-weighted distance, and give 1.10 eV to phonons, so the emission peaks at 1.42 eV. Of that relaxation, 0.40 eV is the correction for the cell's size, mostly for the ions' polarisation beyond it. The motion and its forces are only those within the cell. By the forces that set off that motion, the phonons' mean energy is 64 meV, and so the Huang–Rhys factor is 17. That makes the band 0.63 eV wide at half its height in the cold, and 0.68 eV at 300 K. The two states' parabolas cross 0.46 eV up, which is the classical barrier to capture without light. Any error in HSE06's gap passes into these energies. This capture is at the level (+6/+5), 2.01 eV above the valence-band top and 2.53 eV below the conduction-band bottom. That isn't among the levels above, since the state at a charge of +5 misses being stable by 0.04 eV where it comes nearest. In that state, with one unpaired electron and 75% of the atoms' spin on one W, it has 6 O at 1.91 to 2.01 Å. Stiff modes rule the phonons' mean energy, so the Huang–Rhys factor is a lower bound. The electron is taken from its band's edge, though by this method it first traps itself in this crystal, by 0.87 eV, which would lower the zero-phonon line by as much. In our tests in GaN, this method's emission peaks were 0.15 to 0.9 eV too low.", "Where W has a partly filled d or f shell, its levels are less sure, since r²SCAN misplaces such a shell. At a charge of +6 the correction for the cell's size is 4.3 eV. It takes the charge as a point, and hasn't been tested here at so high a charge, so what rests on that state is less sure than usual.", "Whether a charge more negative than +1 is stable isn't known, since that turns on an energy that this method can't give.", "These numbers aren't settled, and are only for information. With the Fermi level at the valence-band top, the formation energy came out at 1.66 eV or less at a charge of +1 and 6.08 eV or less at 0. A bound isn't a run's energy, but that of the next charge with a weakly bound carrier added.", "O₂ is taken as no richer than at 1000 K and 1 bar, and all else is at 0 K. With the Fermi level less than 2.21 eV above the valence-band top its energy is below zero, so it would form until it had pushed the Fermi level back.", "The size correction reaches 4.3 eV, so the energy at a charge of +6, +5 and +4 is less sure. The charge +3 is stable by only 0.12 eV, which is within this method's error, so it may not be stable at all. Each charge's spin was chosen in PBEsol, at a k-point that splits degenerate levels, so a higher one may be the true one. Only its likeliest places were calculated, so a lower one may have been missed. Only the nearest neighbours are listed, so longer bonds may be left out. In such a compound of W, HSE06's gap may be too wide as well as too narrow, and the levels' depths err with it. The edges' error also passes into the formation energies of charged states, and of those with a shallow or localised carrier."]}, "run_times": {"this_property": ["Our DFT code, r²SCAN single point, 7 runs: from 8 s (19 atoms, 54 k-points) to 44 s (77 atoms, 1 k-point, spin-polarised, charged cell) on 4 vCPUs (Intel Xeon), summing to 3.2 min.", "Our DFT code, HSE06 single point with band energies (19 atoms, 3×3×3 k-mesh, bands at 4 k-points): 59 s on 16 vCPUs (AMD EPYC).", "Our DFT code, r²SCAN single point with band energies (19 atoms, 100 k-points, bands at 4 k-points): 12 s on 4 vCPUs (AMD EPYC).", "Our DFT code, r²SCAN DFPT Γ-point phonons, permittivity and Born charges with their ground state (19 atoms, 54 k-points, further k-points of its own for the field's response): 30 s on 16 vCPUs (AMD EPYC).", "pydefect, finite-size charge corrections, 22 runs: 2 to 3 s each on 4 vCPUs, summing to 48 s.", "Its runs, timed or not, include those on the perfect crystal, and any on an element, but not those behind its hull of competing phases."]}}